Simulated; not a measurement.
{"formula": "BaMn2Bi2", "space_group": "I4/mmm", "property": "effective masses", "method": {"name": "r²SCAN+rVV10 without spin–orbit coupling or phonons, as the bare bands' conductivity masses, averaged over each edge's carriers at 300 K", "program": "The DFT code and BoltzTraP2 26.3.1", "known_error": "We have no test on magnets, whose masses depend strongly on the functional."}, "notes": ["A carrier's mass is the harmonic mean over directions.", "The distance to the next band is the least at one k-point, among the states within 0.1 eV of the edge.", "The moments are held in their order, which a real crystal may have lost at 300 K. Another order, even of nearly the same energy, can halve or double a heavy mass.", "Coordinates of k are in the reciprocal axes of the conventional cell.", "The remaining notes are on the crystal's structure and ground state.", "The ground state's two gaps alone don't show whether spin–orbit coupling has inverted the bands.", "Without spin–orbit coupling, the gap in r²SCAN+rVV10 of a compound of Pb, Bi or Po can be far wider than the real one, as it is in PbTe and Bi₂Te₃.", "With spin–orbit coupling a gap in r²SCAN+rVV10 is usually too narrow, unless the bands are inverted, so it needn't be nearer the real one than the gap without.", "r²SCAN+rVV10 can choose the wrong magnetic order, or give one to a crystal that really has none."], "caution": "Some of these results are doubtful; see the notes after them.", "values": {"electron_mass_mₑ": 0.4, "electron_masses_by_direction_mₑ": {"in the ab plane": 0.31, "along c": 0.91}, "electron_density_of_states_mass_mₑ": 0.77, "effective_density_of_conduction_states_at_300_K_per_cm3": 1.7e+19, "conduction_bottom_at": "near k = (0, 0, 0.65)", "distance_to_the_next_conduction_band_of_its_spin_eV": 0.02, "hole_mass_mₑ": 0.58, "hole_masses_by_direction_mₑ": {"in the ab plane": 2.0, "along c": 0.24}, "hole_density_of_states_mass_mₑ": 1.5, "effective_density_of_valence_states_at_300_K_per_cm3": 4.7e+19, "valence_top_at": "Γ", "distance_to_the_next_valence_band_of_its_spin_eV": 0.22}, "structure": {"cell": {"a": 4.479, "c": 14.611}, "sites": [["Ba", "2a", 0, 0, 0], ["Mn", "4d", 0, 0.5, 0.25], ["Bi", "4e", 0, 0, 0.3679]], "relaxed_in": "r²SCAN+rVV10", "starting_structure": "a calculated one from the Materials Project"}, "ground_state": {"method": "r²SCAN+rVV10", "program": "dft", "energy_above_hull_meV_per_atom": 0, "magnetic_order": "antiferromagnetic"}, "notes_on_the_results": {"notes": ["Spin–orbit coupling, which is left out, takes much of r²SCAN+rVV10's gap, so the real masses may be far from these, and even several times lighter.", "HSE06 puts the conduction bottom at zone-boundary point k = (0, 0, 1), so the electrons' masses may differ from these.", "The real crystal may be a metal, without these band edges."]}, "run_times": {"this_property": ["r²SCAN+rVV10 single point with band energies, 2 runs (5 atoms, 288 k-points, spin-polarised): 17 s (bands at 1 k-point) and 33 s (bands at 48 k-points) on 4 vCPUs (AMD EPYC).", "r²SCAN+rVV10 single point with band energies, 5 runs (5 atoms, 288 k-points, spin-polarised): from 13 s (bands at 209 k-points) to 17 s (bands at 320 k-points) on 16 vCPUs (AMD EPYC), summing to 78 s.", "BoltzTraP2, band interpolation and Boltzmann transport (5 atoms, 10 bands, 713 irreducible k-points): 26 s on 4 vCPUs (Intel Xeon).", "Together these used 26 vCPU-minutes."]}}